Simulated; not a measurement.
{"formula": "La2Co2Ni", "space_group": "C2/m", "property": "magnetic ground state among collinear orders", "method": {"name": "r²SCAN", "program": "dft", "known_error": "On metals of V to Ni other than oxides and halides in our tests, it told rightly whether a magnet has a net moment or is an antiferromagnet in 82 of 96, made strong magnets' net moments 14% too large on average, and gave moments to 13 of 22 that have no magnetic order. Its competing phases and elements may have used any of our builds. Put on one zero, their energies agreed within 0.13 meV per atom in nine of ten, but about one magnetic run in fifty ended in another state."}, "notes": ["The moments are spins alone, and a site's is that within a sphere whose radius is about 0.4 of its atom's shortest bond.", "A label such as La1 counts that element's sites, in the structure's order.", "r²SCAN puts the magnetic metals Cr, Fe and Co too low in energy beside many of their compounds, so one that has been made can seem unstable, most of all where that element is among its competing phases.", "Plain r²SCAN's moments in the antiferromagnetic metals that we tested were about right where the measured ones are large, but 1 to 2 μB too high where those are about 2 μB or less. Plain r²SCAN also gives moments, small or large, to many metals that have no magnetic order."], "caution": "Some of these results are doubtful; see the notes after them.", "structure": {"cell": {"a": 10.147, "b": 4.727, "c": 9.12, "beta": 116.54}, "sites": [["La", "4i", 0.3069, 0, 0.3987], ["La", "4i", 0.3189, 0, 0.9138], ["Co", "8j", 0.0014, 0.2469, 0.7383], ["Ni", "2a", 0, 0, 0], ["Ni", "2c", 0, 0, 0.5]], "relaxed_in": "r²SCAN", "starting_structure": "a guess, made by putting other elements into a known structure and scaling its cell"}, "values": {"magnetic_order": "antiferromagnetic", "kind_of_order_is_decided_in_this_method": true, "net_moment_μB_per_formula_unit": 0.0, "site_moments_μB": {"La1": [0.06, -0.06], "La2": [0.05, -0.05], "Ni2": [0.64, -0.64], "Co": [1.6, -1.6]}, "list_of_orders": [{"order": "spins opposed in none of the Co–Co pairs at 2.34 Å, none at 4.55 Å and all of the Co–Ni pairs at 4.67 Å", "energy_meV_per_magnetic_atom": -22}, {"order": "the ground state's order (spins opposed in none of the Co–Co pairs at 2.34 Å, half at 4.55 Å and all of the Co–Ni pairs at 4.67 Å)", "energy_meV_per_magnetic_atom": -19.5}, {"order": "spins opposed in none of the Co–Co pairs at 2.34 Å, none at 4.55 Å and half of the Co–Ni pairs at 4.67 Å", "energy_meV_per_magnetic_atom": -12.2}, {"order": "parallel spins", "energy_meV_per_magnetic_atom": 0}, {"order": "spins opposed in all of the Co–Co pairs at 2.34 Å and none at 4.55 Å (no moment on Ni)", "energy_meV_per_magnetic_atom": 59}]}, "ground_state": {"method": "r²SCAN", "program": "dft", "energy_above_hull_meV_per_atom": 68}, "notes_on_the_results": {"notes": ["By their coarse meshes of k-points, the list's energies can be several meV off.", "The crystal's relaxation began in space group Immm with 5 atoms in the primitive cell, and didn't keep that symmetry.", "Spins are parallel out to 4.33 Å, and opposed in all of the Co–Ni2 pairs at 4.71 Å and in none of the Co–Co pairs at 4.73 Å.", "This is the lowest state found from 18 collinear starts. The list's distances and energies, per magnetic atom, are from rougher runs with fewer k-points, on the structure to which parallel spins first relaxed. With the two compared states relaxed and with the full k-points, this state lies 31 meV per magnetic atom below parallel spins. The order that is lowest in the list ends 13.6 meV per magnetic atom above this one. It seems to lack the change of structure that this one has. So that difference may be no coupling of the spins, and the pattern of the opposed spins is in doubt. The list leaves out further states, from −6.5 up. The atoms that count as magnetic here are half of the Ni and all of the Co.", "Parallel spins gain 5.3 meV per magnetic atom by a distortion that changes the crystal's symmetry, to which an opposed order led, and the comparison allows for that."]}}